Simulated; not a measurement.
{"formula": "BaBiBS4", "space_group": "C2/m", "property": "effective masses", "method": {"name": "r²SCAN without spin–orbit coupling or phonons, as the bare bands' conductivity masses, averaged over each edge's carriers at 300 K", "program": "The DFT code and BoltzTraP2 26.3.1", "known_error": "Without spin–orbit coupling, masses in compounds of Tl, Pb, Bi, Po or At can be far off, and in our tests on two lead chalcogenides were about four times the measured ones or more."}, "notes": ["A carrier's mass is the harmonic mean over directions.", "The distance to the next band is the least at one k-point, among the states within 0.1 eV of the edge.", "Spin–orbit coupling on its heavy atoms can change the masses markedly.", "Coordinates of k are in the reciprocal axes of the conventional cell.", "The remaining notes are on the crystal's structure and ground state.", "Without spin–orbit coupling, the gap in r²SCAN of a compound of Pb, Bi or Po can be far wider than the real one, as it is in PbTe and Bi₂Te₃.", "With spin–orbit coupling a gap in r²SCAN is usually too narrow, so it needn't be nearer the real one than the gap without."], "caution": "Some of these results are doubtful; see the notes after them.", "values": {"electron_mass_mₑ": 0.61, "electron_masses_by_direction_mₑ": {"along b": 0.21, "at 30° from the normal to the bc plane": 29, "at 30° from c": 36}, "electron_density_of_states_mass_mₑ": 4.8, "effective_density_of_conduction_states_at_300_K_per_cm3": 2.6e+20, "conduction_bottom_at": "near k = (0.28, 0.5, −0.11)", "distance_to_the_next_conduction_band_eV": 0.07, "hole_mass_mₑ": 1.1, "hole_masses_by_direction_mₑ": {"along b": 0.56, "at 33° from a": 1.1, "at 33° from the normal to the ab plane": 8.2}, "hole_density_of_states_mass_mₑ": 1.5, "effective_density_of_valence_states_at_300_K_per_cm3": 4.4e+19, "valence_top_at": "zone-boundary point k = (1, 0, 0)", "distance_to_the_next_valence_band_eV": 0.19}, "structure": {"cell": {"a": 15.172, "b": 6.268, "c": 7.675, "beta": 101.29}, "sites": [["Ba", "4i", 0.1806, 0, 0.1902], ["Bi", "4i", 0.4516, 0, 0.2419], ["B", "4i", 0.1041, 0, 0.6558], ["S", "4i", 0.0348, 0, 0.8199], ["S", "4i", 0.3397, 0, 0.9545], ["S", "8j", 0.1395, 0.2478, 0.5707]], "relaxed_in": "r²SCAN", "starting_structure": "a measured one from the Crystallography Open Database"}, "ground_state": {"method": "r²SCAN", "program": "dft", "energy_above_hull_meV_per_atom": 0, "magnetic_order": "none"}, "notes_on_the_results": {"notes": ["HSE06 puts the conduction bottom near k = (0.66, 0.49, −0.32), so the electrons' masses may differ from these."]}, "run_times": {"this_property": ["r²SCAN single point with band energies, 6 runs (14 atoms, 30 k-points): from 6 s (bands at 50 k-points) to 31 s (bands at 265 k-points) on 16 vCPUs (AMD EPYC), summing to 1.7 min.", "r²SCAN single point with band energies (14 atoms, 30 k-points, bands at 1 k-point): 5 s on 4 vCPUs (AMD EPYC).", "BoltzTraP2, band interpolation and Boltzmann transport (14 atoms, 5 bands, 813 irreducible k-points): 14 s on 4 vCPUs (AMD EPYC).", "Together these used 28 vCPU-minutes."]}}